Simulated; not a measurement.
{"formula": "LaIrIn2Te", "space_group": "P4/mmm", "property": "electric field gradients and quadrupole couplings", "method": {"name": "r²SCAN+rVV10", "program": "dft", "known_error": "These runs use's own PAW data, which differ from the ground state's."}, "notes": ["The gradients are for atoms at rest. Vzz is the tensor's principal value of largest size. A coupling is the size of eQVzz/h, for the isotope's tabulated quadrupole moment Q (Stone, IAEA, INDC(NDS)-0833, 2021).", "Spin–orbit coupling is left out, which can move the gradients at and beside Ir, In and Te. In our tests it moved some heavy elements' by next to nothing, and Bi's in Bi₂Se₃ by over half."], "caution": "Some of these results are doubtful; see the notes after them.", "values": {"sites": {"La": {"Vzz_1e21_V_per_m2": -0.41, "asymmetry": 0.0, "isotope": "139La", "quadrupole_coupling_size_MHz": 2.03, "highest_NQR_line_MHz": 0.435}, "Ir": {"Vzz_1e21_V_per_m2": 78.3, "asymmetry": 0.0, "Vzz_axis": "along c (towards a neighbouring La)", "isotope": "191Ir", "quadrupole_coupling_size_MHz": 1545, "highest_NQR_line_MHz": 772}, "In": {"Vzz_1e21_V_per_m2": -51.1, "asymmetry": 0.02, "isotope": "115In", "quadrupole_coupling_size_MHz": 954, "highest_NQR_line_MHz": 159}, "Te": {"Vzz_1e21_V_per_m2": -11.3, "asymmetry": 0.0}}}, "structure": {"cell": {"a": 5.135, "c": 5.441}, "sites": [["La", "1a", 0, 0, 0], ["Ir", "1b", 0, 0, 0.5], ["In", "2e", 0, 0.5, 0.5], ["Te", "1c", 0.5, 0.5, 0]], "relaxed_in": "r²SCAN+rVV10", "starting_structure": "a calculated one from the Alexandria database"}, "ground_state": {"method": "r²SCAN+rVV10", "program": "dft", "energy_above_hull_meV_per_atom": 95, "magnetic_order": "none"}, "notes_on_the_results": {"notes": ["By Löwdin's projections in the DFT code, Ir's d orbitals hold 8.16 electrons, and dxy + dx²−y² − (dxz + dyz)/2 − dz² is +0.02, with z along the axis of Vzz. These counts move charge from anions to cations, so they compare only between sites with like neighbours, and to about 0.03 electron. A positive imbalance makes Vzz more positive, but uneven p orbitals, which aren't counted, often outweigh it.", "The gradient at Ir is less sure than the known error says.", "At La, In and Te, a coarser mesh of k-points may change the gradient by up to a quarter, or by 0.04 × 10²¹ V/m² where it is small."]}, "run_times": {"this_property": ["r²SCAN+rVV10 single point with electric field gradients (5 atoms, 2,816 k-points): 64 s on 4 vCPUs (Intel Xeon).", "r²SCAN+rVV10 single point with electric field gradients on a coarser k-mesh as a check (5 atoms, 1,296 k-points): 12 s on 4 vCPUs (Intel Xeon).", "r²SCAN+rVV10 single point (5 atoms, 588 k-points): 18 s on 4 vCPUs (AMD EPYC).", "Together these used 6.3 vCPU-minutes."]}}